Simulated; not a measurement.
{"formula": "HfZrO4", "space_group": "P-4m2", "property": "phonon spectrum", "method": {"name": "harmonic phonons by finite displacements in r²SCAN", "program": "The DFT code for the forces and phonopy 4.13 for the interpolation, with our own scripts for the force constants and sums", "known_error": "In our tests of r²SCAN on insulators without moments, the highest optical frequency at Γ, without any longitudinal shift, was typically 1.3% from the measured one (91 crystals) and the entropy at 298 K 1.2% (62), with nine in ten within about 6 and 4%, but one soft polar mode was 30% too low."}, "notes": ["The force constants are from frozen waves at 10 distinct wavevectors, on a superlattice that is at least 14 Å across.", "The LO–TO splitting is from Born charges and ε∞ found by perturbation theory with r²SCAN.", "The optical frequencies at Γ are without the shift of the longitudinal modes.", "The sums over the modes are given whether or not the crystal survives to each temperature, and leave out anharmonicity and thermal expansion.", "An instability between the calculated wavevectors could be missed, as could a weak one to a uniform strain.", "The Debye temperature is that of a Debye spectrum with the same mean frequency, and can lie far from the usual one, which rests on the sound waves.", "Wavevectors q are in the reciprocal axes of the conventional cell.", "The values leave out spin–orbit coupling.", "The remaining notes are on the crystal's structure and ground state.", "The gap in r²SCAN is typically 20 to 30% too narrow, by our tests."], "caution": "Some of these results are doubtful; see the notes after them.", "values": {"has_imaginary_modes": false, "highest_frequency_cm-1": 735, "optical_frequencies_at_gamma_cm-1": [78, 78, 125, 125, 256, 307, 334, 444, 444, 452, 452, 600, 654, 660, 660], "highest_longitudinal_frequency_at_gamma_cm-1": 735, "frequencies_at_zone_boundary_cm-1": {"Z": [28, 28, 72, 72, 129, 129, 163, 218, 408, 408, 479, 479, 492, 498, 632, 659, 659, 660], "A": [51, 104, 130, 162, 180, 180, 253, 253, 284, 303, 464, 464, 488, 488, 608, 619, 709, 714], "M": [64, 113, 147, 147, 156, 190, 203, 203, 263, 281, 409, 409, 552, 552, 588, 601, 721, 725], "X": [78, 113, 119, 132, 221, 233, 283, 288, 327, 339, 382, 395, 568, 569, 570, 579, 695, 706], "R": [84, 117, 119, 138, 221, 248, 317, 329, 339, 347, 450, 456, 524, 527, 570, 581, 683, 690]}, "dispersion_cm-1": {"(ζ, 0, 0)": {"ζ = 0": [0, 0, 0, 78, 118, 125, 229, 256, 307, 334, 444, 444, 452, 600, 654, 660, 660, 735], "ζ = 1/8*": [26, 40, 74, 115, 130, 142, 231, 254, 307, 332, 436, 444, 461, 597, 621, 656, 683, 732], "ζ = 1/4*": [59, 61, 119, 126, 187, 201, 230, 254, 318, 326, 413, 439, 488, 586, 589, 642, 695, 721], "ζ = 3/8*": [73, 92, 115, 143, 216, 229, 261, 274, 312, 351, 379, 420, 528, 568, 579, 614, 697, 710], "ζ = 1/2": [78, 113, 119, 132, 221, 233, 283, 288, 327, 339, 382, 395, 568, 569, 570, 579, 695, 706]}, "(ζ, ζ, 0)": {"ζ = 0": [0, 0, 0, 78, 118, 125, 229, 256, 307, 334, 444, 444, 452, 600, 654, 660, 660, 735], "ζ = 1/8*": [37, 42, 104, 124, 144, 155, 222, 250, 307, 329, 433, 436, 473, 595, 606, 650, 692, 733], "ζ = 1/4": [75, 82, 127, 171, 194, 194, 215, 235, 309, 330, 372, 412, 529, 571, 579, 625, 709, 730], "ζ = 3/8*": [80, 109, 131, 168, 185, 199, 202, 248, 258, 290, 384, 404, 559, 561, 577, 605, 718, 726], "ζ = 1/2": [64, 113, 147, 147, 156, 190, 203, 203, 263, 281, 409, 409, 552, 552, 588, 601, 721, 725]}, "(0, 0, ζ)": {"ζ = 0": [0, 0, 0, 78, 78, 125, 125, 263, 307, 444, 444, 452, 452, 598, 638, 654, 660, 660], "ζ = 1/8*": [8, 8, 50, 78, 78, 126, 126, 259, 328, 436, 436, 458, 458, 592, 636, 656, 660, 660], "ζ = 1/4": [20, 20, 75, 75, 98, 127, 127, 248, 380, 421, 421, 471, 471, 573, 634, 658, 660, 660], "ζ = 3/8*": [14, 14, 79, 79, 128, 128, 141, 231, 412, 412, 439, 476, 476, 541, 633, 659, 660, 660], "ζ = 1/2": [28, 28, 72, 72, 129, 129, 163, 218, 408, 408, 479, 479, 492, 498, 632, 659, 659, 660]}}, "density_of_states": {"bin_width_cm-1": 40, "percent_of_modes": [0, 4, 8, 8, 7, 9, 6, 5, 4, 4, 7, 4, 3, 5, 7, 5, 1, 9, 1]}, "mean_frequency_cm-1": 363, "mean_frequency_by_element_cm-1": {"Hf": 146, "Zr": 216, "O": 453}, "debye_temperature_of_the_mean_frequency_K": 696, "widest_gap_cm-1": 0, "zero_point_energy_meV_per_atom": 67.4, "vibrational_free_energy_meV_per_atom": {"50 K": 67, "100 K": 66, "200 K": 56, "298 K": 39, "600 K": -48, "1000 K": -218}, "vibrational_entropy_J_per_K_mol_atoms": {"50 K": 1.5, "100 K": 5.2, "200 K": 13.0, "298 K": 19.7, "600 K": 34.6, "1000 K": 46.7}, "isochoric_heat_capacity_J_per_K_mol_atoms": {"50 K": 3.1, "100 K": 7.9, "200 K": 14.9, "298 K": 18.9, "600 K": 23.0, "1000 K": 24.2}, "isochoric_specific_heat_at_298_K_J_per_g_K": 0.339, "mean_on_site_force_constant_N_per_m": {"Hf": 331, "Zr": 329, "O": 224}, "rms_displacement_along_one_axis_at_298_K_Å": null, "rms_displacement_along_one_axis_at_0_K_Å": null, "rms_displacement_by_axis_at_298_K_Å": null}, "structure": {"cell": {"a": 3.589, "c": 5.215}, "sites": [["Hf", "1a", 0, 0, 0], ["Zr", "1c", 0.5, 0.5, 0.5], ["O", "2g", 0, 0.5, 0.1951], ["O", "2g", 0, 0.5, 0.6979]], "relaxed_in": "r²SCAN", "starting_structure": "an ordered model of a disordered alloy, made by putting other elements into a structure from the Materials Project or the Crystallography Open Database and relaxing it with the learned potential PET-OMat"}, "ground_state": {"method": "r²SCAN", "program": "dft", "energy_above_hull_meV_per_atom": 38, "magnetic_order": "none"}, "notes_on_the_results": {"notes": ["No mode is imaginary at the wavevectors that were calculated. Between them the interpolation dips to 8i cm⁻¹ in a few modes, which is probably its own error. Calculated directly at q = (0, 0, 1/4), where it gave 8i, the lowest mode is 20 cm⁻¹.", "The zone's boundary is listed only where a wave doubles the cell. The softest mode there has 58% of its kinetic energy on Hf, 25% on Zr and 17% on O, and moves the atoms mostly perpendicular to c.", "The spectrum has no gap wider than 6 cm⁻¹.", "The displacements are unsettled and may be far off, and the sums at 50 to 200 K are less sure than the rest, since they rest on the longest waves, which the interpolation makes too soft.", "The dispersion's lines are in the reciprocal axes of the conventional cell, and run from Γ up to the wave that doubles the primitive cell. A point with * is interpolated, which is least sure for the lowest branches, and can make a real mode imaginary. At ζ = 0 the longitudinal modes have their shift for that direction. Here the interpolation may well make the lowest modes too soft."]}, "run_times": {"this_property": ["r²SCAN single point, 31 runs: from 8 s (6 atoms, 200 k-points) to 25 s (12 atoms, 128 k-points) on 4 vCPUs (AMD EPYC), summing to 9.4 min.", "r²SCAN single point, 34 runs (24 atoms): from 12 s to 18 s (both of those: 64 k-points) on 16 vCPUs (AMD EPYC), summing to 8.7 min.", "r²SCAN DFPT permittivity and Born charges with their ground state (6 atoms, 150 k-points, further k-points of its own for the field's response): 7 s on 4 vCPUs (AMD EPYC).", "phonopy, phonon spectrum and thermal properties from given force constants (6 atoms): 3 s on 4 vCPUs (AMD EPYC).", "phonopy, phonon density of states from given force constants (6 atoms): 2 s on 4 vCPUs (AMD EPYC).", "phonopy, phonon dispersion from given force constants (6 atoms): 2 s on 4 vCPUs (AMD EPYC).", "Together these used 3.0 vCPU-hours."]}}